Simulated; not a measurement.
{"formula": "GaP", "space_group": "F-43m", "property": "surface energy and band edges", "of": {"face": "(3 3 1)", "terminations": ["P, with Ga at 0.31 Å beneath it as cut", "Ga, with P at 0.31 Å beneath it as cut"]}, "method": {"name": "r²SCAN on a slab", "program": "dft"}, "notes": ["The cut breaks 9.3 Ga–P (2.36 Å) bonds per nm², for the two new faces together.", "The slab's two sides differ, so its energy and stress are their means, and any pair of numbers is in the order of the terminations.", "The slab is bare and stoichiometric. A learned potential (PET-OMat) chose its cut.", "The remaining notes are on the crystal's structure and ground state.", "The gap in r²SCAN is typically 20 to 30% too narrow, by our tests."], "caution": "Some of these results are doubtful; see the notes after them.", "structure": {"cell": {"a": 5.451}, "sites": [["Ga", "4a", 0, 0, 0], ["P", "4c", 0.25, 0.25, 0.25]], "relaxed_in": "r²SCAN", "starting_structure": "a measured one from the Crystallography Open Database", "slab": {"atoms": 32, "thickness_A": 20.0, "surface_cell": {"a": 3.85, "b": 8.62, "gamma": 77.1}}}, "values": {"mean_surface_energy_J_per_m2": null, "ionisation_energy_eV": null, "electron_affinity_eV": null}, "measured": ["The measured ionisation energy is 6.01 eV, on the (110) face (quoted by Chen and Pasquarello, Physical Review B, 2014).", "A measured value depends on the face, and on how clean and flat the surface was."], "ground_state": {"method": "r²SCAN", "program": "dft", "energy_above_hull_meV_per_atom": 0, "magnetic_order": "none"}, "notes_on_the_results": {"notes": ["As cut, the slab has an electric field inside, from a polar cut or from charge that passes between its sides, and it wasn't relaxed. Another termination of this face needn't have one. Such a field tilts a slab's levels, and makes its energy depend on its thickness. So its figures are unreliable, and none is given as a value."], "on_the_method": {"known_error": "None applies, since it gives no value."}}, "run_times": {"this_property": ["The learned potential PET-OMat, screening and relaxations of candidate slabs, 4 runs (at most 128 atoms): from 22 s (1 face) to 2.2 min (7 faces) on 16 vCPUs (AMD EPYC), summing to 4.0 min.", "r²SCAN relaxation in a fixed cell, 2 runs (cell with vacuum): 35 s (16 atoms, 15 k-points, 3 steps) and 47 s (24 atoms, 9 k-points, 4 steps) on 4 vCPUs (AMD EPYC).", "r²SCAN relaxation in a fixed cell, 2 runs (cell with vacuum): 18 s (32 atoms, 9 k-points, 2 steps) and 21 s (22 atoms, 15 k-points, 4 steps) on 16 vCPUs (AMD EPYC).", "r²SCAN single point, 11 runs: from 3 s (2 atoms, 312 k-points) to 45 s (32 atoms, 16 k-points, cell with vacuum) on 4 vCPUs (AMD EPYC), summing to 2.7 min.", "r²SCAN single point, 9 runs: from 14 s (4 atoms, 3,120 k-points) to 7.7 min (64 atoms, 60 k-points, cell with vacuum) on 16 vCPUs, summing to 21 min.", "r²SCAN single point with band energies, 2 runs (cell with vacuum): 31 s (32 atoms, 16 k-points, bands at 17 k-points) and 42 s (22 atoms, 24 k-points, bands at 33 k-points) on 16 vCPUs.", "r²SCAN single point with band energies (2 atoms, 6×6×6 k-mesh, bands at 1 k-point): 1 s on 4 vCPUs (AMD EPYC).", "HSE06 single point with band energies (2 atoms, 6×6×6 k-mesh, bands at 2 k-points): 9 s on 16 vCPUs (Intel Xeon).", "HSE06 single point, 2 runs (cell with vacuum): 60 s (24 atoms, 9 k-points) and 63 s (16 atoms, 12 k-points) on 16 vCPUs (AMD EPYC).", "Together these used 8.0 vCPU-hours.", "These runs were for 5 cuts of its faces together."]}}